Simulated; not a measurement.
{"formula": "LiFeO2", "space_group": "Pna2_1", "property": "magnetocrystalline anisotropy and orbital moments", "method": {"name": "r²SCAN with spin–orbit coupling, in the projected form, by second variation, without the spins' canting", "program": "dft", "known_error": "On insulators with first-row d³ or high-spin d⁵ ions in our tests, it missed the measured anisotropy by up to 0.35 meV per magnetic atom. On eight of those in the DFT code, second variation missed by up to 0.13 meV, which was half of that crystal's measured value, and gave the wrong sign for one with a tiny anisotropy. r²SCAN has no unique form for spins that can tilt. On 60 random magnets with small cells, in the DFT code but with older PAW data and coarser k-meshes, the spin–orbit part in its multicollinear form, which we trust less, differed from the projected form's by a median of 21%, and had the other sign for 6."}, "notes": ["Spin–orbit coupling is added to the collinear state by second variation. In r²SCAN the spin moments within atomic spheres are Fe ±3.57 μB. This calculation leaves out the U, so its moments and gap differ from the ground state's. Without spin–orbit coupling, and on a rough k-mesh, the gap is about 2.6 eV.", "The anisotropy is for 0 K, and includes the dipolar energy. We haven't tested the orbital moments against measurements.", "The remaining notes are on the crystal's structure and ground state.", "In our tests on oxides, the gap in r²SCAN with a U missed measured ones by 0.5 eV on average, and was about as often too wide as too narrow.", "r²SCAN+U can choose the wrong magnetic order, or give one to a crystal that really has none."], "caution": "Some of these results are doubtful; see the notes after them.", "structure": {"cell": {"a": 5.484, "b": 6.37, "c": 5.055}, "sites": [["Li", "4a", 0.0821, 0.1245, 0], ["Fe", "4a", 0.0854, 0.6262, 0.004], ["O", "4a", 0.0735, 0.6146, 0.3754], ["O", "4a", 0.0892, 0.1354, 0.3936]], "relaxed_in": "r²SCAN+U (U = 2.5 eV on Fe)", "starting_structure": "a calculated one from the Materials Cloud three-dimensional crystals database, as copied in the data set Massive Atomic Diversity"}, "values": {"anisotropy_constant_MJ_per_m3": 0.057, "anisotropy_energy_meV_per_magnetic_atom": 0.016, "easy_axis": "c", "hard_axis": "a", "direction_is_clear_of_the_known_error": false, "orbital_moments_μB": {"spins along c": {"Fe": 0.016}, "spins along b": {"Fe": 0.016}}}, "ground_state": {"method": "r²SCAN+U", "program": "dft", "energy_above_hull_meV_per_atom": 12, "magnetic_order": "antiferromagnetic"}, "notes_on_the_results": {"notes": ["In the calculated order, spins are opposed in all of the Fe–Fe pairs at 3.14 Å and in all at 3.16 Å. The real crystal's pattern can be another.", "The easiest direction comes out as c. Spins along b cost 0.0157 meV per magnetic atom more, and along a, the hardest, 0.0511. The barrier between the first two is K = 0.057 MJ/m³. K is less than semilocal functionals usually miss by in an insulator, so which direction is easier isn't settled.", "In meV per magnetic atom, the energy along b less that along c is made of +0.0221 from spin–orbit coupling in second variation and −0.0063 from the dipolar fields between the atoms (without a sample's shape). Half the change in each element's spin–orbit energy is Li +0.0000, Fe +0.0230, O −0.0009. That splits what two elements cause together equally between them, and would add up to the first part if second order were exact.", "Orbital moments are means over a site's atoms, projected on orthogonalised (Löwdin) atomic orbitals, in second variation, and positive where parallel to the atom's spin.", "The dipolar part is summed over the spin density of the run without spin–orbit coupling. It leaves out each atom's field on itself, taking an atom to be all the points that lie nearest to it. With touching spheres as the atoms, it would be −0.0054 meV per magnetic atom, in place of −0.0063.", "In its projected form, r²SCAN sees the spin density only along the direction that is being tested, so a tilt of the spins away from that direction has no exchange field. Symmetry lets the spins cant when they lie along some of these directions. The projected form leaves out the energy of that canting, which can exceed the whole anisotropy, and reverse its sign. Second variation in the multicollinear form, which includes canting but can also give an ion a false anisotropy, above all one of spin ½, would make the whole energy along b less that along c +0.0230 meV per magnetic atom, in place of +0.0157.", "The finest k-mesh has 432 points, with a smearing of 0.05 eV. The directions are compared by their free energies at that smearing. The PAW data and the cutoff, of 594 eV, are the defaults of the DFT code.", "The remaining notes are on the crystal's structure and ground state.", "The crystal lies 12 meV per atom above another structure of this formula, one from the Materials Project in space group I4_1/amd."]}, "run_times": {"this_property": ["r²SCAN single point (16 atoms, 54 k-points, spin-polarised): 24 s on 4 vCPUs (Intel Xeon).", "NumPy and SciPy, dipolar sum over the spin density: 12 s on 4 vCPUs (Intel Xeon).", "r²SCAN single point with force-theorem magnetic anisotropy, continued from the converged state, 2 runs (16 atoms, 54 k-points, 432-point k-mesh for the non-self-consistent bands, spin-polarised): 3.6 to 4.5 min each on 4 vCPUs (Intel Xeon).", "Together these used 35 vCPU-minutes."]}}